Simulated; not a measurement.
{"formula": "V4Cr3Fe", "space_group": "P4/mmm", "property": "magnetocrystalline anisotropy and orbital moments", "method": {"name": "r²SCAN with spin–orbit coupling, in the projected form, by second variation, summed by tetrahedra, without the spins' canting", "program": "dft", "known_error": "On 20 ferromagnetic metals in our tests, given their measured structures and orders, it had the measured easy direction for 16 and the anisotropy constant within a factor of two for 10, but another order can reverse its sign. r²SCAN has no unique form for spins that can tilt. On 60 random magnets with small cells, in the DFT code but with smearing, older PAW data and coarser k-meshes, the spin–orbit part in its multicollinear form, which we trust less, differed from the projected form's by a median of 21%, and had the other sign for 6."}, "notes": ["The anisotropy is for 0 K, and includes the dipolar energy. We haven't tested the orbital moments against measurements.", "The remaining notes are on the crystal's structure and ground state.", "r²SCAN puts the magnetic metals Cr, Fe and Co too low in energy beside many of their compounds, so one that has been made can seem unstable, most of all where that element is among its competing phases.", "r²SCAN can give a metal moments that are too large, or that the real one lacks, and can choose the wrong order."], "structure": {"cell": {"a": 4.147, "c": 5.864}, "sites": [["V", "4i", 0, 0.5, 0.2496], ["Cr", "1a", 0, 0, 0], ["Cr", "1b", 0, 0, 0.5], ["Cr", "1c", 0.5, 0.5, 0], ["Fe", "1d", 0.5, 0.5, 0.5]], "relaxed_in": "r²SCAN", "starting_structure": "a calculated one from the Alexandria database"}, "values": {"anisotropy_constant_MJ_per_m3": 0.061, "anisotropy_energy_meV_per_magnetic_atom": 0.0048, "easy_axis": "c", "direction_is_clear_of_the_k_point_error": true, "spin_magnetisation_T": 0.16, "orbital_moments_μB": {"spins along c": {"V": -0.021, "Cr1": -0.008, "Cr2": -0.004, "Cr3": -0.004, "Fe": 0.039}, "spins along a": {"V": -0.021, "Cr1": -0.007, "Cr2": -0.004, "Cr3": -0.003, "Fe": 0.038}}}, "ground_state": {"method": "r²SCAN", "program": "dft", "energy_above_hull_meV_per_atom": 4, "magnetic_order": "ferrimagnetic"}, "notes_on_the_results": {"notes": ["In the calculated order, spins are opposed in all of the Cr1–V pairs at 2.54 Å and in all of the Cr3–V pairs at 2.54 Å. An element's sites are numbered as they come in the structure. The real crystal's pattern can be another.", "Spin–orbit coupling is added to the collinear state by second variation. In r²SCAN the spin moments within atomic spheres are V −1.23, Cr1 1.69, Cr2 1.68, Cr3 1.65, Fe 1.99 μB. The magnetic atoms are taken to be those of V, Cr1, Cr2, Cr3 and Fe.", "The easy axis is c. Spins at right angles to it, along a, cost 0.0048 meV per magnetic atom more, so K = 0.061 MJ/m³, to within about 0.016 from the k-points and how they are summed.", "In meV per magnetic atom, the energy along a less that along c is made of +0.0020 from spin–orbit coupling in second variation with smearing, +0.0025 from removing the smearing and +0.0002 from the dipolar fields between the atoms (without a sample's shape). Half the change in each element's spin–orbit energy is V +0.0018, Cr −0.0013, Fe +0.0015. That splits what two elements cause together equally between them, and would add up to the first part if second order were exact. The shares leave out what removing the smearing adds, so they are at best a rough guide to which element causes the anisotropy.", "Orbital moments are means over a site's atoms, projected on orthogonalised (Löwdin) atomic orbitals, in second variation, and positive where parallel to the atom's spin.", "The anisotropy field 2|K|/M would be 0.92 T and the hardness 1.67, but no field, magnetic hardness or energy product is given as a value where μ₀M is under 0.2 T.", "The dipolar part is summed over the spin density of the run without spin–orbit coupling. It leaves out each atom's field on itself, taking an atom to be all the points that lie nearest to it.", "In its projected form, r²SCAN sees the spin density only along the direction that is being tested, so a tilt of the spins away from that direction has no exchange field. Symmetry lets the spins cant when they lie along some of these directions. The projected form leaves out the energy of that canting, which can exceed the whole anisotropy, and reverse its sign.", "The finest k-mesh has 4,536 points. The directions' energies are summed on it by tetrahedra, which have no smearing but converge more slowly with the k-mesh. The density, the spin and orbital moments and the elements' shares have a Gaussian smearing of 0.1 eV. The PAW data and the cutoff, of 561 eV, are the defaults of the DFT code."]}, "run_times": {"this_property": ["r²SCAN single point (8 atoms, 567 k-points, spin-polarised): 18 s on 4 vCPUs (Intel Xeon).", "NumPy and SciPy, dipolar sum over the spin density: 4 s on 4 vCPUs (Intel Xeon).", "r²SCAN single point with force-theorem magnetic anisotropy, continued from the converged state (8 atoms, 567 k-points, 4,536-point k-mesh for the non-self-consistent bands, spin-polarised): 3.0 min on 4 vCPUs (Intel Xeon).", "Together these used 13 vCPU-minutes."]}}